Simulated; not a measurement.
{"formula": "Ba3Ir2Ga4", "space_group": "C2/m", "property": "Mössbauer parameters", "of": {"nucleus": "193Ir"}, "method": {"name": "r²SCAN", "program": "dft", "known_error": "These runs use's own PAW data, which differ from the ground state's."}, "notes": ["Spin–orbit coupling is left out, which can move the gradients at and beside Ir. In our tests it moved some heavy elements' by next to nothing, and Bi's in Bi₂Se₃ by over half.", "The line was fitted to shifts from −2.26 to +0.26 mm/s, so one outside that range may be further off."], "values": {"sites": {"Ir": {"isomer_shift_mm_per_s": 0.37, "quadrupole_splitting_mm_per_s": 2.02, "Vzz_1e21_V_per_m2": 12.2, "asymmetry": 0.66, "Vzz_axis": "at 49° to its shortest bond (to Ga)"}}}, "structure": {"cell": {"a": 12.181, "b": 4.616, "c": 8.602, "beta": 102.72}, "sites": [["Ba", "2a", 0, 0, 0], ["Ba", "4i", 0.397, 0, 0.3096], ["Ir", "4i", 0.299, 0, 0.6353], ["Ga", "4i", 0.1355, 0, 0.3977], ["Ga", "4i", 0.2814, 0, 0.9122]], "relaxed_in": "r²SCAN", "starting_structure": "a calculated one from the Alexandria database"}, "ground_state": {"method": "r²SCAN", "program": "dft", "energy_above_hull_meV_per_atom": 79, "magnetic_order": "none"}, "notes_on_the_results": {"notes": ["The parameters are for atoms at rest. Velocities are for the γ ray of 73 keV. The splitting has the sign of eQVzz, for the ground level's tabulated quadrupole moment Q of +751 mb (Stone, IAEA, INDC(NDS)-0833, 2021).", "By Löwdin's projections in the DFT code, Ir's d orbitals hold 8.13 electrons, and dxy + dx²−y² − (dxz + dyz)/2 − dz² is −0.14, with z along the axis of Vzz. These counts move charge from anions to cations, so they compare only between sites with like neighbours, and to about 0.03 electron. A positive imbalance makes Vzz more positive, but uneven p orbitals, which aren't counted, often outweigh it.", "The isomer shift is against Ir metal, from the density at the nucleus by a straight line that is fitted to the measured shifts of 7 sites. So few sites make the known error itself unsure, and five of them are complex ions, which we calculated in salts of our own choice."]}, "run_times": {"this_property": ["r²SCAN single point with electric field gradients (9 atoms, 1,728 k-points): 46 s on 16 vCPUs (Intel Xeon).", "r²SCAN single point with electric field gradients on a coarser k-mesh as a check (9 atoms, 784 k-points): 1.8 min on 4 vCPUs (Intel Xeon).", "r²SCAN single point (9 atoms, 432 k-points): 16 s on 16 vCPUs (AMD EPYC).", "Together these used 24 vCPU-minutes."]}}